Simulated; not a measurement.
{"formula": "Pd3Bi2As", "space_group": "Cmc2_1", "property": "electric field gradients and quadrupole couplings", "method": {"name": "r²SCAN", "program": "dft", "known_error": "In our tests on 74 crystals, 83 quadrupole couplings of various elements lay typically 10% from the measured ones, and within 25% four times in five, though small ones can be far off."}, "notes": ["The gradients are for atoms at rest. Vzz is the tensor's principal value of largest size. A coupling is the size of eQVzz/h, for the isotope's tabulated quadrupole moment Q (Stone, IAEA, INDC(NDS)-0833, 2021, and for Bi arXiv:2503.19488). A site's number counts its element's sites in the structure's order. The gradients are calculated with harder PAW data than usual, which can change the gradients at elements other than Bi by about a tenth.", "Spin–orbit coupling is left out, which can move the gradients at and beside Bi. In our tests it moved some heavy elements' by next to nothing, and Bi's in Bi₂Se₃ by over half."], "caution": "Some of these results are doubtful; see the notes after them.", "values": {"sites": {"Pd1": {"Vzz_1e21_V_per_m2": null}, "Pd2": {"Vzz_1e21_V_per_m2": null}, "Bi": {"Vzz_1e21_V_per_m2": 41.9, "asymmetry": 0.65, "Vzz_axis": "at 79° to its shortest bond (to Pd)", "isotope": "209Bi", "quadrupole_coupling_size_MHz": 427, "highest_NQR_line_MHz": 68.7}, "As": {"Vzz_1e21_V_per_m2": -6.19, "asymmetry": 0.27, "isotope": "75As", "quadrupole_coupling_size_MHz": 46.5, "highest_NQR_line_MHz": 23.5}}}, "structure": {"cell": {"a": 12.307, "b": 6.839, "c": 5.852}, "sites": [["Pd", "4a", 0, 0.0533, 0], ["Pd", "8b", 0.1247, 0.4564, 0.0148], ["Bi", "8b", 0.1749, 0.1633, 0.7006], ["As", "4a", 0, 0.3039, 0.3149]], "relaxed_in": "r²SCAN", "starting_structure": "a calculated one from the Alexandria database"}, "ground_state": {"method": "r²SCAN", "program": "dft", "energy_above_hull_meV_per_atom": 10, "magnetic_order": "none"}, "notes_on_the_results": {"notes": ["In 10²¹ V/m², Vzz comes out as −1.08 (asymmetry 0.61) at Pd1 and −1.68 (asymmetry 0.33) at Pd2. That isn't given as a value, since it's what is left of large parts that cancel, on which our codes have disagreed.", "By Löwdin's projections, Bi's p orbital along the axis of Vzz holds 0.92 electrons, and the two across it 1.09 each on average. These counts move charge from anions to cations, so they compare only between sites with like neighbours, and to about 0.03 electron. In our tests an imbalance of under 0.2 electron followed the gradient poorly.", "At As, a coarser mesh of k-points may change the gradient by up to a quarter, or by 0.04 × 10²¹ V/m² where it is small."]}, "run_times": {"this_property": ["r²SCAN single point with electric field gradients, 2 runs (12 atoms, 800 eV cutoff): 45 s (360 k-points) and 91 s (768 k-points) on 16 vCPUs (AMD EPYC).", "r²SCAN single point (12 atoms, 360 k-points): 27 s on 16 vCPUs (AMD EPYC).", "Together these used 43 vCPU-minutes."]}}